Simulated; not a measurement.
{"formula": "EuGdAlO4", "space_group": "I4mm", "property": "relaxed structure and formation energy", "method": {"name": "r²SCAN", "program": "dft", "known_error": "On oxides and halides in our tests, it missed measured formation enthalpies by 0.07 eV per atom and volumes by 1% on average. Its competing phases and elements may have used any of our builds. Put on one zero, their energies agreed within 0.13 meV per atom in nine of ten, but about one magnetic run in fifty ended in another state."}, "notes": ["A learned potential took the relaxation's first steps, and DFT finished it. No distortion of lower symmetry was looked for, except any that an order of spins or orbitals brings, so the crystal may be unstable against one.", "The hull is built from a list of measured and predicted phases of these elements, in the same method. Most of those were relaxed by a learned potential and then loosely by DFT, which in a few left the potential's cell as it was.", "A label such as O1 counts that element's sites, in the structure's order.", "Our list of phases has no other structure of this formula, so none was compared.", "r²SCAN can make the volume of a compound of divalent Eu 5% too small.", "r²SCAN can choose the wrong magnetic order in a metal."], "caution": "Some of these results are doubtful; see the notes after them.", "structure": {"cell": {"a": 3.702, "c": 12.161}, "sites": [["Eu", "2a", 0, 0, 0], ["Gd", "2a", 0, 0, 0.2866], ["Al", "2a", 0, 0, 0.6431], ["O", "2a", 0, 0, 0.4775], ["O", "2a", 0, 0, 0.8062], ["O", "4b", 0, 0.5, 0.1508]], "relaxed_in": "r²SCAN", "before_relaxation": {"source": "a calculated one, made by putting other elements into a structure from the Materials Project or the Crystallography Open Database and relaxing it with the learned potential PET-OMat", "space_group": "I4mm", "cell": {"a": 3.751, "c": 12.155}, "sites": [["Eu", "2a", 0, 0, 0], ["Gd", "2a", 0, 0, 0.2861], ["Al", "2a", 0, 0, 0.6437], ["O", "2a", 0, 0, 0.4773], ["O", "2a", 0, 0, 0.8073], ["O", "4b", 0, 0.5, 0.1514]]}}, "values": {"formation_energy_eV_per_atom": -3.417, "energy_above_hull_meV_per_atom": 6, "cohesive_energy_eV_per_atom": 6.44, "band_gap_eV": 0.0, "states_at_fermi_level_per_eV_per_atom": 0.08, "unenhanced_sommerfeld_coefficient_mJ_per_K2_per_mol_of_atoms": 0.18, "density_g_per_cm3": 7.97, "volume_Å3_per_atom": 11.91, "magnetic_order": "ferrimagnetic", "kind_of_order_is_decided_in_this_method": false, "net_moment_μB_per_formula_unit": 0.01, "dimensions_of_bonding": 3, "is_polar": true, "nearest_neighbours_Å": {"Al–O": 1.85, "Gd–O": 2.32, "Eu–O": 2.36}, "neighbours": {"Eu": "9 O (1 at 2.36, 4 at 2.61 and 4 at 2.63 Å)", "Gd": "9 O (1 at 2.32, 4 at 2.48 and 4 at 2.63 Å)", "Al": "6 O (4 at 1.85, 1 at 1.98 and 1 at 2.01 Å) [AlO₆ octahedron]", "O1": "1 Al at 2.01 Å, 1 Gd at 2.32 Å and 4 Eu at 2.63 Å", "O2": "1 Al at 1.98 Å, 1 Eu at 2.36 Å and 4 Gd at 2.63 Å", "O3": "2 Al at 1.85 Å (174° apart), 2 Gd at 2.48 Å and 2 Eu at 2.61 Å"}, "shortest_distances_of_other_pairs_Å": {"Eu–Al": 3.14, "Gd–Al": 3.15, "Eu–Gd": 3.49, "Eu–Eu": 3.7, "Gd–Gd": 3.7, "Al–Al": 3.7}, "lowest_mixture_of_other_formulas": [{"formula": "GdAlO3", "space_group": "Pnma", "share_of_atoms": 0.714, "formation_energy_eV_per_atom": -3.579, "structure_is_from": "the Materials Project"}, {"formula": "EuO", "space_group": "Fm-3m", "share_of_atoms": 0.286, "formation_energy_eV_per_atom": -3.03, "structure_is_from": "the Materials Project"}], "energy_above_that_mixture_meV_per_atom": 6}, "notes_on_the_results": {"notes": ["The states at the Fermi level are averaged over about 0.1 eV. Its bands overlap so little that this average may be what gives it most of them, so they and the Sommerfeld coefficient are only rough.", "Another order lies about as low in the rougher runs, and the net moment is small, so the kind of order isn't decided.", "Through its 9 O, Eu shares faces with 4 Eu, 1 Gd and 4 Al, edges with 4 Gd, and corners with 4 Eu, 4 Gd and 1 Al. Through its 9 O, Gd shares faces with 1 Eu, 4 Gd and 4 Al, edges with 4 Eu, and corners with 4 Eu, 4 Gd and 1 Al. Through its 6 O, Al shares faces with 4 Eu and 4 Gd, and corners with 1 Eu, 1 Gd and 4 Al (Al–O–Al 174°).", "The formation energy is relative to distorted bcc Eu (antiferromagnetic in r²SCAN), ferromagnetic hcp Gd, fcc Al and O₂ molecules.", "It has no gap, as the valence and conduction bands overlap, by at least 0.11 eV. r²SCAN puts europium's filled 4f states too high, which often closes a gap, and then makes its magnetic order unreliable. In that functional the crystal's electrons nearly fill whole bands, so the real one may well be a semiconductor."]}, "run_times": {"relaxation_and_ground_state": ["r²SCAN single point, 19 runs (spin-polarised): from 5 s (7 atoms, 100 k-points) to 73 s (7 atoms, 1,024 k-points) on 4 vCPUs, summing to 6.5 min.", "r²SCAN single point, 2 runs (spin-polarised, light settings): 10 s (14 atoms, 144 k-points) and 20 s (28 atoms, 64 k-points) on 16 vCPUs (AMD EPYC).", "r²SCAN relaxation (7 atoms, 512 k-points, spin-polarised, 6 steps): 48 s on 4 vCPUs (Intel Xeon Platinum 8223CL).", "r²SCAN relaxation (14 atoms, 512 k-points, spin-polarised, 4 steps): 4 s on one H100 GPU.", "r²SCAN single point with band energies, 4 runs (7 atoms, 1,024 k-points, spin-polarised): from 33 s (bands at 4 k-points) to 2.2 min (bands at 380 k-points) on 4 vCPUs (Intel Xeon), summing to 6.0 min.", "Together these used 61 vCPU-minutes and 4 s of an H100."]}}